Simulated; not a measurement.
{"formula": "InGa3Sn3", "space_group": "P6_3/m", "property": "optical response and colour of a metal", "method": {"name": "r²SCAN", "program": "dft", "known_error": "In our tests on 21 metals, its reflectance near 633 nm missed the measured one by 4 percentage points in the median, but by 19 to 28 in copper, TiN and AuAl₂, and in an earlier test by 38 in VN."}, "notes": ["The spectrum is that of independent particles, without local fields or spin–orbit coupling. The free electrons' damping isn't calculated, but taken as 0.1 eV. The transitions between bands are smeared by 0.1 eV, and their lifetimes, which would smooth peaks and dips, are left out.", "A reflectance is a flat surface's at normal incidence, and the colour is that of its mirror reflection in daylight. They and ε are means over polarisations. The film is free-standing and has that mean ε, and the sunlight is AM1.5G. The sphere is far smaller than the wavelength, and a value for a range is a mean over photon energy.", "The lowest plasmon is taken as the first energy at which ε₁ rises through zero with an ε₂ under 2, or under 5 if that zero is sharp. The strongest peak of energy loss can lie far higher. Over 8 eV ε₁ often grazes zero, so the plasmon can be many eV wide, and another zero could have counted. Its energy hasn't been tested against measurement.", "The remaining notes are on the crystal's structure and ground state.", "r²SCAN puts grey tin, the reference for Sn, about 0.1 eV per atom too far below white tin, the metal (against the real difference in Mehl et al., arXiv:2010.07168). So a metal's formation energy can be about 0.1 eV too high for each Sn atom, as our fit to measured intermetallics also finds, with a wide scatter. That changes its energy above the hull only where elemental Sn is a competing phase."], "caution": "The crystal's structure or ground state is in some doubt; see the notes after the results.", "values": {"unscreened_plasma_energy_of_free_electrons_eV": 7.15, "least_unscreened_plasma_energy_over_polarisations_eV": 6.33, "polarisation_of_plasmon_and_onset": "along c", "lowest_plasmon_eV": 13.02, "interband_onset_eV": null, "reflectance_percent": {"450 nm": 90, "550 nm": 90, "633 nm": 90, "650 nm": 90}, "permittivity_at_633_nm": {"ε1": -49, "ε2": 21}, "interband_ε2": {"0.5 eV": 349, "0.75 eV": 160, "1 eV": 89, "1.25 eV": 56, "1.5 eV": 40, "2 eV": 19, "3 eV": 5.4, "5 eV": 1.5}, "plasmonic_quality_−ε1/ε2_at_633_nm": 2.4, "colour_CIELAB": {"L*": 96, "a*": 0, "b*": 0, "C*": 0}, "sunlight_absorbed_by_an_opaque_piece_percent": 10, "daylight_through_a_10_nm_film_percent": 11, "width_of_hyperbolic_range_eV": 0.0, "absorption_of_a_small_sphere_in_water_um2_per_um3": {"400 to 700 nm": 3.0, "700 to 1350 nm": 0.83}, "mean_interband_ε2_from_800_to_2500_nm": 116}, "structure": {"cell": {"a": 8.777, "c": 4.942}, "sites": [["In", "2c", "1/3", "2/3", 0.25], ["Ga", "6h", 0.0318, 0.2028, 0.25], ["Sn", "6h", 0.4328, 0.3584, 0.25]], "relaxed_in": "r²SCAN", "starting_structure": "a calculated one from the Alexandria database"}, "ground_state": {"method": "r²SCAN", "program": "dft", "energy_above_hull_meV_per_atom": 196, "magnetic_order": "none"}, "notes_on_the_results": {"notes": ["The free electrons' plasma energy is 7.15 eV (6.3 across c and 8.5 along c). The plasmon is given for light polarised along c, where the crystal conducts best. With the transitions between bands, the lowest plasmon lies at 13.02 eV, where that polarisation's ε₁ rises through zero and ε₂, with the free electrons' part, is 0.10.", "For light polarised along c, the ε₂ of the transitions between bands is already over 1 at 0.3 eV, the lowest energy that is looked at, so no onset is given. A clear window, in which it stays under 1 just above the plasmon, is looked for only where the plasmon lies under 5 eV.", "At 633 nm, depending on the polarisation, it reflects 88% across c and 93% along c, a contrast of 5 points.", "The absorption of a small sphere of it in water has no strong, clear peak between 0.5 and 5 eV, but rises to 47 μm² per μm³ by 5 eV. The sphere's plasmon needs ε₁ near −3.5 and a small ε₂.", "The remaining notes are on the crystal's structure and ground state.", "Started from a learned potential's guess instead, DFT relaxes the crystal into another form, with space group P6_3/m and 26.23 Å³ per atom, which is 51 meV per atom lower, and which the energy above the hull doesn't count."]}, "run_times": {"this_property": ["r²SCAN single point with independent-particle optics (14 atoms, 225 k-points, 190 bands, k·p interpolation between the k-points): 3.4 min on 4 vCPUs (Intel Xeon)."]}}